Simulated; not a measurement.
{"formula": "Th4Si3S", "space_group": "I4/mmm", "property": "Bader charges", "method": {"name": "r²SCAN, with Bader's analysis of the density", "program": "our DFT code", "known_error": "In our tests on over 100 crystals, our DFT code's and VASP's mean charges of an element differed by 0.01 e in the median, and by about 0.3 e at most, in perchlorates, where our DFT code's match a calculation with all the electrons."}, "notes": ["Sites are numbered by element in the order of the structure's list, and are given only where an element's atoms differ by 0.05 e or more.", "A Bader charge is not an oxidation state: in a salt it's usually smaller, and in an alloy it also counts how the atoms share the space.", "Our own script averages the atoms' charges, and gives any maximum of the density on a bond between two like atoms of a non-metal or metalloid to those atoms.", "Electrons between the atoms, as in an electride, count as an atom's unless the density has a maximum there.", "The values leave out spin–orbit coupling."], "values": {"mean_charges_e": {"Th": 1.76, "Si": -1.84, "S": -1.5}, "charges_of_unlike_sites_e": {"Si1": -1.88, "Si2": -1.82}, "mean_basin_volumes_Å3": {"Th": 24.3, "Si": 30.2, "S": 26.3}}, "structure": {"cell": {"a": 5.976, "c": 11.985}, "sites": [["Th", "4c", 0, 0.5, 0], ["Th", "4e", 0, 0, 0.2484], ["Si", "2a", 0, 0, 0], ["Si", "4d", 0, 0.5, 0.25], ["S", "2b", 0, 0, 0.5]], "relaxed_in": "r²SCAN", "starting_structure": "a calculated one from the Alexandria database"}, "ground_state": {"method": "r²SCAN", "program": "our DFT code", "energy_above_hull_meV_per_atom": 0, "magnetic_order": "none"}, "run_times": {"this_property": ["Our DFT code, r²SCAN single point with Bader charges (8 atoms, 432 k-points): 9 s on 4 vCPUs (AMD EPYC)."]}}